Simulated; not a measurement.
{"formula": "LiPdCl4", "space_group": "P-1", "property": "band gap", "method": {"name": "HSE06, without phonons or spin–orbit coupling", "program": "dft", "known_error": "In our one test on a magnet of a 4d or 5d metal HSE06's gap was about 2 eV wider than the measured one, and in 44 magnetic insulators of 3d metals it missed by 0.7 eV on average."}, "notes": ["Whether the gap is direct is judged in the zone of the magnetic cell, which is 4 times as large as the crystal's primitive cell and folds its bands.", "The remaining notes are on the crystal's structure and ground state.", "r²SCAN+rVV10 can choose the wrong magnetic order, or give one to a crystal that really has none."], "values": {"band_gap_eV": 1.93, "gap_type": "indirect", "least_direct_gap_eV": 1.96, "sizes_of_the_largest_moments_within_atomic_spheres_μB": {"Pd": 0.57, "Cl": 0.16}}, "structure": {"cell": {"a": 3.619, "b": 6.125, "c": 5.963, "alpha": 101.05, "beta": 104.42, "gamma": 91.13}, "sites": [["Li", "1a", 0, 0, 0], ["Pd", "1e", 0.5, 0.5, 0], ["Cl", "2i", 0.1375, 0.387, 0.2424], ["Cl", "2i", 0.3982, 0.1435, 0.7648]], "relaxed_in": "r²SCAN+rVV10", "starting_structure": "a calculated one from the Alexandria database"}, "ground_state": {"method": "r²SCAN+rVV10", "program": "dft", "energy_above_hull_meV_per_atom": 20, "band_gap_eV": 0.88, "magnetic_order": "antiferromagnetic"}, "run_times": {"this_property": ["HSE06 single point with band energies (24 atoms, 18 k-points, bands at 11 k-points, spin-polarised): 88 s on 32 vCPUs (Intel Xeon)."]}}